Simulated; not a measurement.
{"material": "Fm-3m Co₂MnSi(110) on Im-3m K(110)", "family": "joints between two conductors", "design": {"substrate": "K", "film": "Co2MnSi", "fit": 1}, "method": "One abrupt interface between two stoichiometric slabs in vacuum, at 0 K, with the film strained to the substrate. Indices are on the axes of each space group's standard setting. Each crystal was relaxed beforehand in r²SCAN+rVV10 in VASP. The learned potential PET-MAD ranked its faces and endings, and with D3 chose the arrangement, and but for magnetic metals and some other magnets set the film's thinning and inner displacements and each slab's far face, which DFT holds as they are. r²SCAN+rVV10 in our DFT code (PAW, 480 eV, dipole correction) relaxed up to 6 Å on each side of the interface, and the same atoms of each slab alone, for up to three pairs of endings. The values are those of the pair with the highest work of separation less the cost of its two cuts, which is the potential's less what the bare slabs gain in DFT.", "check_against_measurements": {"summary": "The works were compared with published values for 30 pairs. The 6 pairs of solid elements, whose values rest on estimated surface energies, were 0.27 J/m² off (root mean square), but the 24 of a metal on a carbide, nitride or boride, mostly measured as liquid drops and then raised by 28% (the median by which the solid metals' calculated surface energies exceed their liquids' measured surface tensions), were 1.3 J/m² too high on average, and their differences hardly beat predicting none (1.15 against 1.26 J/m²). The work functions of 41 faces, nearly all of elements, were 0.31 eV off, and 0.11 eV too low on average. Works between other compounds, and the distance, are unchecked. About a fifth of the library was added after this comparison: most of its magnets, ordered alloys and semimetals, every crystal of over 24 atoms, and those with Pr, Nd or a noble gas.", "properties": {"work of separation": {"bar": "missed, with an error in a change of 1.18 J/m², against a bar of 0.45 and 1.44 for predicting no change", "least_change_taken_as_resolved": "1.45 J/m²"}, "contact potential": {"bar": "missed, with an error in a change of 0.41 eV, against a bar of 0.30 and 0.82 for predicting no change", "least_change_taken_as_resolved": "0.45 eV"}}}, "warnings": ["Nothing tests how far the two crystals would react in time, or whether this interface could be grown. Other faces, endings or oxygen contents can give very different values."], "substrate": {"formula": "K", "space_group": "Im-3m", "lattice_lengths_A": [5.304, 5.304, 5.304], "face": "(110)", "cells_in_the_ending": 1, "outer_planes_before_relaxing": "K, K at 3.8 Å", "bare_work_function_eV": 2.37}, "film": {"formula": "Co2MnSi", "space_group": "Fm-3m", "lattice_lengths_A": [5.573, 5.573, 5.573], "face": "(110)", "cells_in_the_ending": 1, "outer_planes_before_relaxing": "Co₂MnSi, Co₂MnSi at 2.0 Å", "on_the_relaxed_bare_face": "each element's outermost atom lies at a depth of 0.0 Å for Mn, 0.3 Å for Si and 0.3 Å for Co", "note": "The lattice lengths are the unstrained crystal's, and the bare levels the strained film's.", "bare_work_function_eV": 4.75}, "fit": "2 cells of Co₂MnSi(110) on 2 of K(110), with [001] along [001], in 39.8 Å² and 56 atoms; the film is strained by −4.8% and −4.8% in the plane and +5.3% along its normal", "values": {"work_of_separation_J_per_m2": 1.12, "shortest_distance_across_A": 3.02, "contact_potential_eV": 2.38}, "standard_errors": {}, "definitions": {"work_of_separation_J_per_m2": "The energy to part the interface into two relaxed slabs, with the film still strained.", "shortest_distance_across_A": "The shortest distance between an atom of the substrate and one of the film.", "contact_potential_eV": "The film's work function less the substrate's, on the bare faces that join."}, "search": ["the learned potential PET-MAD, with D3's dispersion, relaxed 32 placings, and has a work of separation of 1.06 J/m² for this one", "Co₂MnSi ends, before relaxing and in one cell of its face, in Co₂MnSi, Co₂MnSi at 2.0 Å", "the potential has no spin, and was given Ni in place of Co", "in the search, ferromagnetic Co₂MnSi kept its bulk's structure throughout"], "other_endings": [], "bonding": "shortest distance across 3.02 Å (Co–K, the film's atom first); contacts within 1.17 times their covalent radii and 0.7 Å of both atoms' shortest: Co–K 5.0 per nm² at 3.02–3.04 Å, Mn–K 10.1 per nm² at 3.51–3.72 Å, Si–K 5.0 per nm² at 3.59–3.65 Å", "structure": {"cell_A": [[3.062, 4.331, 0.0], [-6.125, 4.331, 0.0], [0.0, 0.0, 38.4]], "symbols": "K K K K K K K K Co Co Mn Si Co Co Mn Si Co Co Mn Si Co Co Mn Si Co Co Mn Si Co Co Mn Si Co Co Mn Si Co Co Mn Si Co Co Mn Si Co Co Mn Si Co Co Mn Si Co Co Mn Si", "substrate_atoms": 8, "positions_from_the_learned_potential_A": [[-4.59, 6.49, 6.89], [3.06, 4.33, 10.63], [-4.58, 6.48, 14.32], [-5.39, 3.9, 18.21], [0.0, 6.49, 6.89], [-1.53, 4.33, 10.63], [-3.03, 2.15, 14.32], [-0.82, 3.87, 18.22], [-0.87, 6.91, 31.51], [-2.4, 4.74, 31.51], [-3.16, 6.91, 31.51], [-4.69, 4.74, 31.51], [-3.93, 5.83, 29.44], [-2.4, 7.99, 29.44], [-3.16, 3.66, 29.44], [-1.63, 5.83, 29.44], [-0.87, 6.91, 27.36], [-2.4, 4.74, 27.36], [-3.16, 6.91, 27.36], [-4.69, 4.74, 27.36], [-3.93, 5.83, 25.29], [-2.4, 7.99, 25.29], [-3.16, 3.66, 25.29], [-1.63, 5.83, 25.29], [-0.87, 6.91, 23.21], [-2.4, 4.74, 23.21], [-3.16, 6.91, 23.21], [-4.69, 4.74, 23.21], [-3.93, 5.83, 21.14], [-2.4, 7.99, 21.14], [-3.16, 3.66, 21.14], [-1.63, 5.83, 21.14], [2.2, 4.74, 31.51], [0.67, 2.58, 31.51], [-0.1, 4.74, 31.51], [-1.63, 2.58, 31.51], [-0.87, 3.66, 29.44], [0.67, 5.83, 29.44], [-0.1, 1.5, 29.44], [1.43, 3.66, 29.44], [2.2, 4.74, 27.36], [0.67, 2.58, 27.36], [-0.1, 4.74, 27.36], [-1.63, 2.58, 27.36], [-0.87, 3.66, 25.29], [0.67, 5.83, 25.29], [-0.1, 1.5, 25.29], [1.43, 3.66, 25.29], [2.2, 4.74, 23.21], [0.67, 2.58, 23.21], [-0.1, 4.74, 23.21], [-1.63, 2.58, 23.21], [-0.87, 3.66, 21.14], [0.67, 5.83, 21.14], [-0.1, 1.5, 21.14], [1.43, 3.66, 21.14]], "relaxed_positions_A": [[-4.59, 6.49, 6.89], [3.06, 4.33, 10.63], [-4.45, 6.39, 14.4], [-5.47, 3.82, 18.33], [0.0, 6.49, 6.89], [-1.53, 4.33, 10.63], [-2.9, 2.08, 14.42], [-0.78, 3.94, 18.36], [-0.89, 6.92, 31.49], [-2.42, 4.76, 31.49], [-3.18, 6.92, 31.49], [-4.72, 4.76, 31.49], [-3.95, 5.84, 29.41], [-2.42, 8.0, 29.41], [-3.18, 3.67, 29.41], [-1.65, 5.84, 29.41], [-0.89, 6.92, 27.34], [-2.42, 4.76, 27.34], [-3.18, 6.92, 27.34], [-4.72, 4.76, 27.34], [-3.95, 5.85, 25.32], [-2.43, 7.99, 25.31], [-3.19, 3.67, 25.31], [-1.65, 5.84, 25.3], [-0.88, 6.94, 23.28], [-2.43, 4.73, 23.28], [-3.19, 6.91, 23.32], [-4.71, 4.76, 23.24], [-3.9, 5.91, 21.28], [-2.47, 7.94, 21.36], [-3.19, 3.68, 21.08], [-1.65, 5.84, 21.28], [2.17, 4.76, 31.49], [0.64, 2.59, 31.49], [-0.12, 4.76, 31.49], [-1.65, 2.59, 31.49], [-0.89, 3.67, 29.41], [0.64, 5.84, 29.41], [-0.12, 1.51, 29.41], [1.41, 3.67, 29.41], [2.17, 4.76, 27.34], [0.64, 2.59, 27.34], [-0.12, 4.76, 27.34], [-1.65, 2.59, 27.34], [-0.88, 3.68, 25.31], [0.64, 5.83, 25.32], [-0.12, 1.51, 25.31], [1.41, 3.67, 25.3], [2.19, 4.77, 23.28], [0.63, 2.57, 23.28], [-0.12, 4.76, 23.32], [-1.66, 2.58, 23.25], [-0.85, 3.73, 21.37], [0.61, 5.79, 21.3], [-0.12, 1.51, 21.1], [1.4, 3.68, 21.28]], "largest_force_eV_per_A": 0.074}, "run_times": ["structure search with the learned potential PET-MAD and D3 (56 atoms): 84 s on 16 vCPUs (AMD EPYC).", "r²SCAN+rVV10 relaxation of a slab in our DFT code, 2 runs (48 to 56 atoms): 319 to 3,693 s each on 16 vCPUs (Intel Xeon).", "r²SCAN+rVV10 single point of a slab in our DFT code, 2 runs (8 to 56 atoms): 28 to 6,745 s each on 16 vCPUs (Intel Xeon).", "r²SCAN+rVV10 relaxation of a slab in our DFT code (8 atoms): 36 s on 16 vCPUs (Intel Xeon).", "r²SCAN+rVV10 single point of a slab in our DFT code (48 atoms): 108 s on 16 vCPUs (Intel Xeon)."]}